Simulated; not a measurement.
{"step": "CH3CCH* → CH3CC* + H*", "face": "RuAl(100)", "about": "Part of a network of reactions for the thermal atomic layer deposition of RuAl on itself. The slab was cut from the crystal at rev-vdW-DF2's lattice (a = 2.993 Å), and is 8.8 Å thick, with its lowest 57% of atoms held and Al outermost. In rev-vdW-DF2 it had the lowest surface energy of 8 endings of 5 low-index faces that aren't polar, each in its smallest cell, at chemical potentials midway between those of the film's equilibria with its two neighbouring solids. In rev-vdW-DF2's tests of this slab with Cl, CO and an adatom, a finer k-mesh than the energies' moved an energy of adsorption by up to 0.02 eV (0.9%), a wider cell (where the site was the same) by 0.02 eV (0.9%), and more held layers by 0.02 eV (1.2%), where the percentages are of those energies' mean size.", "method": "Plane-wave PAW DFT in our DFT code. rev-vdW-DF2 made the structures and vibrations, from starts that learned potentials proposed, and r²SCAN+rVV10, optB88-vdW and RPBE are single points on those structures. optB88-vdW is close kin to rev-vdW-DF2, so their agreement shows little, and RPBE has no dispersion, so it binds large fragments too weakly. A star marks what is adsorbed. Each fragment is alone in its cell on a clean face, where a film that grows is crowded and rough. Energies are electronic, with no zero-point energy unless they say so. The slab is Al48Ru36, with its lowest 48 atoms held, in a cell of 1.07 nm² by 27.5 Å, with a dipole correction. Its k-mesh is 2×2 shifted for structures and 3×3 for energies, which are extrapolated from a Gaussian smearing of 0.2 eV. Each energy had a search for lower electronic states. rev-vdW-DF2's also tested for a magnet, and the other methods have spin only where it found one. Wavenumbers are with the slab held still, so by the reduced mass the stretch of a bond to one of its atoms is too low, by up to about half where that atom is much the lighter. Reactants and products are each at their lowest found, and apart, from runs that aren't among those timed here. Free molecules and solids were relaxed in rev-vdW-DF2 too, in cells and meshes of their own, and each method has one cutoff for them and the slab. Atoms count as bonded within 1.22 times the sum of their covalent radii plus 0.1 Å, and hollows of different stacking aren't told apart.", "search": "The learned potential PET-MAD began 18 scans and 40 guesses with the bonds half made, and refined the lowest, which it also tried at 24 other places. Another learned potential climbed from 32 copies of the lowest tops. DFT tried 3 of the lowest paths, and a lower one may exist. Moves between sites and conformers are taken to be faster than the step. One calculator jumped between all these structures, which is the likely cause of any warning on its trajectory's energy.", "known_errors": ["Against 15 barriers of small molecules on Ru, Rh, Ir and NiAl, derived from measurements (three are those of functionals that match molecular beams, one of them RPBE), the mean absolute error was 0.41 eV (46% of the mean size) in rev-vdW-DF2, 0.50 (55%) in r²SCAN+rVV10, 0.35 (39%) in optB88-vdW and 0.16 (18%) in RPBE. On average rev-vdW-DF2 put the 7 from the gas 0.56 eV (77%) too low, the 5 splittings on the surface 0.29 eV (31%) too low and the 3 recombinations 0.28 eV (22%) too high. In rev-vdW-DF2, 29 differences between them of over 0.2 eV (0.87 on average) were 58% off, and 86% had the right sign. So rev-vdW-DF2 missed our pass mark (0.2 eV and 25%, with differences under 50% off and 85% right in sign). RPBE met it. Trends between faces are barely tested. No measured case had a halogen, a precursor or a large ligand, or was on Mo or a silicide.", "A random 162 steps were searched again on PET-MAD alone, about three times as hard and from another seed. In rev-vdW-DF2 its top was over 0.1 eV lower (about 14% of a typical barrier) in 24, and that much higher in 11. Only 10 of the lower ones were converged saddles that lead to the products, and those were at most 0.5 eV lower.", "As a test of the program alone, VASP made r²SCAN+rVV10 single points on the same structures for 1099 steps of smaller fragments without spin. Its barriers differed from our DFT code's by a mean 0.004 eV (0.6% of their mean size), and by at most 0.03."], "outcome": "The top is a saddle that was converged on DFT's forces, with a negative curvature along its mode. DFT relaxations from its two sides gave the structures before and after it. Those could stop at 0.05 eV/Å, so either may be a shelf and no true minimum.", "top_above_the_reactants_eV": {"rev-vdW-DF2": 0.91, "r²SCAN+rVV10": 0.77, "optB88-vdW": 1.06, "RPBE": 1.15, "range": "0.38 eV, 39% of their mean size (0.29 eV without RPBE)"}, "top_above_the_free_molecule_eV": {"rev-vdW-DF2": -0.74, "r²SCAN+rVV10": -0.76, "optB88-vdW": -0.69, "RPBE": -0.02, "range": "0.74 eV, 134% of their mean size (0.07 eV without RPBE)", "signs": "too near zero to tell"}, "reaction_energy_eV": {"rev-vdW-DF2": 0.41, "r²SCAN+rVV10": 0.44, "optB88-vdW": 0.46, "RPBE": 0.54, "range": "0.13 eV, 28% of their mean size (0.05 eV without RPBE)", "signs": "agree"}, "rates": {"about": "By transition-state theory, at kT/h over the highest in free energy of the top and the two sides, with no tunnelling, diffusion or count of equivalent paths. Where two fragments meet, a constant is per site, and is to be multiplied by both coverages. The adsorbate's atoms vibrate harmonically on a rigid slab, with imaginary modes and those under 50 cm⁻¹ raised to that, which understates the entropy of what is loosely bound.", "°C": [200, 300, 400], "forward": {"rev-vdW-DF2_zero_point_change_to_the_top_eV": -0.15, "rev-vdW-DF2_prefactor_over_the_top_at_300_°C_per_s": "9.4e+12", "log10_rate_constant_per_s": {"rev-vdW-DF2": [4.8, 6.3, 7.3], "r²SCAN+rVV10": [6.2, 7.5, 8.4], "optB88-vdW": [3.2, 5.0, 6.2], "RPBE": [2.3, 4.2, 5.6], "range": [3.9, 3.3, 2.8], "range_without_RPBE": [3.0, 2.5, 2.2]}}, "backward": {"rev-vdW-DF2_zero_point_change_to_the_top_eV": -0.02, "rev-vdW-DF2_prefactor_over_the_top_at_300_°C_per_s": "8.2e+12", "log10_rate_constant_per_s": {"rev-vdW-DF2": [7.8, 8.7, 9.4], "r²SCAN+rVV10": [9.6, 10.2, 10.6], "optB88-vdW": [6.7, 7.9, 8.6], "RPBE": [6.6, 7.7, 8.5], "range": [3.0, 2.5, 2.1], "range_without_RPBE": [2.9, 2.3, 2.0]}}, "from_the_gas": {"about": "Of an ideal gas that is trapped at every collision, and then either leaves or takes this step, on 15 sites a nm².", "collisions_per_site_and_s_at_10_Pa": [13000.0, 12000.0, 11000.0], "log10_chance_per_collision": {"rev-vdW-DF2": [0.0, 0.0, 0.0], "r²SCAN+rVV10": [0.0, 0.0, 0.0], "optB88-vdW": [0.0, 0.0, 0.0], "RPBE": [-2.8, -2.9, -3.0], "range": [2.8, 2.9, 3.0], "range_without_RPBE": [0.0, 0.0, 0.0]}}}, "in_rev-vdW-DF2": {"apart": {"CH3CCH*": "C to 1 Al (×2)", "CH3CC*": "C to 4 Al and 1 Ru; C to 1 Al", "H*": "H to 1 Al"}, "along_the_path": {"before": {"eV_against_the_top_on_the_structures_mesh": -0.57, "parting_C1–H2_Å": 1.15, "bonded": "C to 4 Al and 1 Ru; C to 1 Al"}, "top": {"eV_against_the_top_on_the_structures_mesh": 0.0, "parting_C1–H2_Å": 1.78, "bonded": "C to 4 Al and 1 Ru; H to 1 Al; C to 1 Al"}, "after": {"eV_against_the_top_on_the_structures_mesh": -0.21, "parting_C1–H2_Å": 2.64, "bonded": "C to 4 Al and 1 Ru; H to 1 Al; C to 1 Al"}}, "at_the_top": {"bonds_to_the_slab_Å": {"C1–Ru(s)": [2.04], "C1–Al(s)": [2.29, 2.33, 2.34, 2.35], "H2–Al(s)": [1.69], "C3–Al(s)": [2.09]}, "own_bonds_Å": {"C1–C3": 1.33, "C3–C4": 1.48, "C4–H5": 1.1, "C4–H6": 1.1, "C4–H7": 1.1}, "bader_charge_e": -1.86, "bader_charges_e": {"C1": -0.87, "H2": -0.54, "C3": -0.55, "C4": 0.05, "H5": 0.02, "H6": 0.02, "H7": 0.02}, "work_function_eV": {"clean": 3.36, "with_it": 3.37}, "d_band_centre_of_the_bonded_atoms_when_clean_eV": -1.24, "largest_move_of_a_slab_atom_Å": 0.19, "wavenumbers_cm-1": "656i 60 129 154 197 301 360 374 576 638 932 988 1017 1341 1412 1420 1551 1568 2902 2967 2972", "structure_Å": "C1 0.00 0.00 0.87; H2 1.54 0.30 1.72; C3 -0.91 -0.17 1.83; C4 -0.89 -0.17 3.31; H5 -1.20 -1.16 3.70; H6 0.11 0.07 3.69; H7 -1.61 0.56 3.71; Ru(s) 0.04 0.00 -1.17; Al(s) -2.14 -0.43 0.16; Al(s) -0.42 2.13 0.00; Al(s) 2.18 0.43 0.17; Al(s) 0.44 -2.14 0.00"}}, "notes": ["No barrier was sought between the gas and its adsorbed state."], "doubts": ["Some of these results are doubtful; see the notes after them."], "notes_on_the_results": {"doubts": ["CH3CCH* had the program's warning on its electronic state: density in vacuum."]}, "run_times": ["a search for a fragment's poses with the learned potential PET-MAD (91 atoms): 563 s on 16 vCPUs (AMD EPYC).", "a search for a step's saddles with the learned potential PET-MAD (91 atoms): 592 s on 16 vCPUs (AMD EPYC).", "rev-vdW-DF2 search for a saddle and its ends in our DFT code, with the learned potential PET-MAD choosing the steps, 2 runs (91 atoms): 356 to 572 s each on 16 vCPUs (AMD EPYC).", "rev-vdW-DF2 relaxation of a slab in our DFT code (84 atoms): 28 s on 16 vCPUs (AMD EPYC).", "rev-vdW-DF2 single point on a slab in our DFT code, with a search for lower electronic states, 3 runs (84 to 91 atoms): 16 to 283 s each on 16 vCPUs (AMD EPYC).", "r²SCAN+rVV10 single point on a slab in our DFT code, with a search for lower electronic states, 2 runs (84 to 91 atoms): 105 to 189 s each on 16 vCPUs (AMD EPYC).", "optB88-vdW single point on a slab in our DFT code, with a search for lower electronic states, 2 runs (84 to 91 atoms): 30 to 58 s each on 16 vCPUs (AMD EPYC).", "RPBE single point on a slab in our DFT code, with a search for lower electronic states, 2 runs (84 to 91 atoms): 25 to 38 s each on 16 vCPUs (AMD EPYC).", "searches for saddles and their ends with a learned potential, and not DFT (91 atoms): 15 s on one shared H100.", "rev-vdW-DF2 force constants of an adsorbate by finite differences in our DFT code, 2 runs (91 atoms): 316 to 406 s each on 16 vCPUs (AMD EPYC)."]}